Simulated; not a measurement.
{"formula": "Ca3SnS4", "space_group": "P4/mmm", "property": "surface energy and band edges", "of": {"face": "(1 1 1)", "termination": "half a plane of SnS, with CaS at 0.70 Å beneath it as cut"}, "method": {"name": "r²SCAN on a slab, with HSE06 for the band edges that are marked so", "program": "dft", "known_error": "In our tests on ten faces, ionisation energies were on average 0.4 eV off in HSE06 and 0.8 in r²SCAN, and up to 1.1 and 1.7 too low (MgO), and seven faces' affinities 0.3 and 0.4 eV off on average, and up to 0.9 and 1.2; the surface energy is untested."}, "notes": ["The cut leaves half of one plane on each side, and a face that ends in a whole plane can have very different values.", "The cut breaks 10.3 Ca–S (2.86 to 2.88 Å) and 4.4 Sn–S (2.86 to 2.91 Å) bonds per nm², for the two new faces together.", "The slab is bare and stoichiometric. A learned potential (PET-OMat) chose its cut and starting positions, from which r²SCAN relaxed it, with its middle held. A reconstruction may have been missed.", "The values leave out spin–orbit coupling."], "caution": "Some of these results are doubtful; see the notes after them.", "values": {"surface_energy_J_per_m2": 0.47, "ionisation_energy_eV": 3.35, "electron_affinity_eV": 2.79, "ionisation_energy_hse06_eV": 3.48, "electron_affinity_hse06_eV": 2.74, "gap_at_face_eV": 0.55, "tensile_surface_stress_averaged_over_directions_N_per_m": 0.6, "outer_atoms_move_out_from_slab_middle_A": {"Sn": 0.09, "S": 0.06}}, "structure": {"cell": {"a": 4.05, "c": 11.494}, "sites": [["Ca", "1a", 0, 0, 0], ["Ca", "2h", 0.5, 0.5, 0.2491], ["Sn", "1b", 0, 0, 0.5], ["S", "1c", 0.5, 0.5, 0], ["S", "1d", 0.5, 0.5, 0.5], ["S", "2g", 0, 0, 0.2468]], "relaxed_in": "r²SCAN", "starting_structure": "a calculated one from the Alexandria database", "slab": {"atoms": 96, "thickness_A": 16.7, "surface_cell": {"a": 5.73, "b": 23.69, "gamma": 90.0}}}, "ground_state": {"method": "r²SCAN", "program": "dft", "energy_above_hull_meV_per_atom": 34, "magnetic_order": "none"}, "notes_on_the_results": {"notes": ["The final run leaves forces of up to 0.27 eV/Å, so the slab isn't fully relaxed.", "Another cut of this face gives 0.45 J/m², as the mean of its two sides.", "The remaining notes are on the crystal's structure and ground state.", "At its size, the gap in r²SCAN is typically 20 to 40% too narrow, by our tests, and can be under half the real one."]}, "run_times": {"this_property": ["The learned potential PET-OMat, first guess at the structure, which DFT may not use (8 atoms): 9 s on 4 vCPUs (Intel Xeon).", "The learned potential PET-OMat, screening and relaxations of candidate slabs, 3 runs (at most 128 atoms): from 23 s (1 face) to 4.4 min (14 faces) on 16 vCPUs, summing to 5.9 min.", "r²SCAN single point, 16 runs: from 9 s (8 atoms, 75 k-points) to 83 s (32 atoms, 6 k-points, cell with vacuum) on 4 vCPUs (Intel Xeon), summing to 7.8 min.", "r²SCAN single point, 8 runs (cell with vacuum): from 22 s (64 atoms, 3 k-points) to 66 s (96 atoms, 4 k-points) on 16 vCPUs (Intel Xeon), summing to 5.2 min.", "r²SCAN relaxation in a fixed cell, 3 runs (cell with vacuum): from 15 s (8 atoms, 16 k-points, 4 steps) to 35 s (16 atoms, 8 k-points, 5 steps) on 4 vCPUs (Intel Xeon), summing to 80 s.", "r²SCAN relaxation in a fixed cell, 7 runs (cell with vacuum): from 21 s (32 atoms, 6 k-points, 4 steps) to 94 s (96 atoms, 3 k-points, 5 steps) on 16 vCPUs (Intel Xeon), summing to 5.2 min.", "r²SCAN single point with band energies, 5 runs (cell with vacuum): from 15 s (16 atoms, 49 k-points, bands at 23 k-points) to 4.2 min (96 atoms, 4 k-points, bands at 13 k-points) on 16 vCPUs (Intel Xeon), summing to 8.0 min.", "r²SCAN single point with band energies, 2 runs (8 atoms, bands at 1 k-point): 8 s (147 k-points) and 11 s (36 k-points) on 4 vCPUs (Intel Xeon).", "HSE06 single point with band energies (8 atoms, 147 k-points, bands at 4 k-points): 26 s on 16 vCPUs (Intel Xeon).", "HSE06 single point, 5 runs (cell with vacuum): from 20 s (8 atoms, 16 k-points) to 3.8 min (64 atoms, 3 k-points) on 16 vCPUs (Intel Xeon), summing to 6.5 min.", "Together these used 9.0 vCPU-hours.", "These runs were for 5 cuts of its faces together."]}}